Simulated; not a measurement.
{"formula": "CoIrZn6", "space_group": "Pmm2", "property": "surface energy and work function", "of": {"face": "(1 0 0)", "terminations": ["CoZn3, with IrZn3 at 2.13 Å beneath it as cut", "IrZn3, with CoZn3 at 2.13 Å beneath it as cut"]}, "method": {"name": "r²SCAN on a slab", "program": "dft", "known_error": "In our r²SCAN tests on four faces of Fe and Ni, work functions were 0.25 to 1.0 eV too low, and Fe's mean surface energy matched measurement; other magnets' are untested."}, "notes": ["The slab was started in the crystal's magnetic order, and no other was tried at the face.", "The surface stress is rough: in our test on one face of a metal, it went from 0.8 to 1.9 N/m with the mesh and the thickness.", "The moments are sizes, for each element's outermost atoms, however deep those lie. Each is within a sphere whose radius is about 0.4 of its atom's shortest bond, so a change in that bond at the face changes the value by that alone.", "The slab's two sides differ, so its energy and stress are their means, and any pair of numbers is in the order of the terminations.", "The slab is bare and stoichiometric. A learned potential (PET-OMat) chose its cut and starting positions, from which r²SCAN relaxed it, with its middle held. A reconstruction may have been missed, and no other thickness was tried.", "The values leave out spin–orbit coupling.", "The remaining notes are on the crystal's structure and ground state.", "r²SCAN puts the magnetic metals Cr, Fe and Co too low in energy beside many of their compounds, so one that has been made can seem unstable, most of all where that element is among its competing phases.", "r²SCAN can give a metal moments that are too large, or that the real one lacks, and can choose the wrong order."], "values": {"mean_surface_energy_J_per_m2": 1.22, "work_function_eV": [4.63, 4.76], "mean_tensile_surface_stress_averaged_over_directions_N_per_m": 3.2, "outer_atoms_move_out_from_slab_middle_A": [{"Co": -0.08, "Zn": 0.08}, {"Ir": -0.12, "Zn": 0.15}], "moment_within_spheres_of_topmost_atoms_μB": [{"Co": 1.79}, {"Co": 1.56}], "their_moment_within_spheres_in_the_crystal_μB": [{"Co": 1.38}, {"Co": 1.38}]}, "structure": {"cell": {"a": 4.252, "b": 5.218, "c": 4.765}, "sites": [["Co", "1a", 0, 0, 0], ["Ir", "1d", 0.5, 0.5, 0.3219], ["Zn", "1b", 0, 0.5, 0.0049], ["Zn", "1c", 0.5, 0, 0.2922], ["Zn", "2g", 0, 0.2421, 0.4995], ["Zn", "2h", 0.5, 0.2504, 0.8173]], "relaxed_in": "r²SCAN", "starting_structure": "a calculated one from the Open Quantum Materials Database", "slab": {"atoms": 48, "thickness_A": 12.8, "surface_cell": {"a": 5.22, "b": 9.53, "gamma": 90.0}}}, "ground_state": {"method": "r²SCAN", "program": "dft", "energy_above_hull_meV_per_atom": 66, "magnetic_order": "antiferromagnetic"}, "notes_on_the_results": {"notes": ["The cut breaks 24.1 Zn–Zn (2.61 to 2.66 Å), 12.1 Co–Zn (2.54 to 2.64 Å) and 12.1 Ir–Zn (2.61 to 2.65 Å) bonds per nm², for the two new faces together."]}, "run_times": {"this_property": ["The learned potential PET-OMat, first guess at the structure, which DFT may not use (16 atoms): 11 s on 4 vCPUs (Intel Xeon).", "The learned potential PET-OMat, screening and relaxations of candidate slabs, 3 runs (at most 96 atoms): from 29 s (1 face) to 2.9 min (12 faces) on 16 vCPUs, summing to 4.0 min.", "r²SCAN relaxation in a fixed cell, 4 runs (spin-polarised, cell with vacuum): from 3.2 min (48 atoms, 35 k-points, 5 steps) to 8.2 min (48 atoms, 28 k-points, 5 steps) on 16 vCPUs (Intel Xeon), summing to 21 min.", "r²SCAN single point, 7 runs (spin-polarised): from 50 s (16 atoms, 1,053 k-points) to 6.0 min (48 atoms, 66 k-points, cell with vacuum) on 16 vCPUs, summing to 18 min.", "Together these used 12 vCPU-hours.", "These runs were for 4 cuts of its faces together."]}}